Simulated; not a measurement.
{"formula": "RhAuBi2", "space_group": "P-3m1", "property": "plasma frequency and Fermi velocity", "method": {"name": "r²SCAN", "program": "The DFT code and BoltzTraP2 26.3.1", "known_error": "In our tests on 28 metals, its plasma frequencies missed the measured ones by 13% in the median and were mostly too high, most of all in the magnets Fe and FeSn, at 1.7 and 2.6 times the measured."}, "notes": ["BoltzTraP2 interpolated the bands from 231 irreducible k-points. The sums over the Fermi surface are at 300 K, without spin–orbit coupling. The plasma frequency is Drude's, unscreened. All electrons are taken to have one mean free path λ, which isn't calculated. Correlations that make electrons heavier are left out."], "structure": {"cell": {"a": 4.4, "c": 5.595}, "sites": [["Rh", "1a", 0, 0, 0], ["Au", "1b", 0, 0, 0.5], ["Bi", "2d", "1/3", "2/3", 0.2161]], "relaxed_in": "r²SCAN", "starting_structure": "a calculated one from the Open Quantum Materials Database"}, "values": {"plasma_frequency_eV": 5.89, "rms_fermi_velocity_1e5_m_per_s": 7.4, "resistivity_times_mean_free_path_1e-16_ohm_m2": 11.0, "lowest_plasma_frequency_eV": 4.61, "highest_plasma_frequency_eV": 6.44, "resistivity_times_mean_free_path_along_best_axis_1e-16_ohm_m2": 9.29, "resistivity_times_mean_free_path_along_worst_axis_1e-16_ohm_m2": 17.4}, "ground_state": {"method": "r²SCAN", "program": "dft", "energy_above_hull_meV_per_atom": 54, "magnetic_order": "none"}, "notes_on_the_results": {"notes": ["The plasma frequency is 6.44 eV in the ab plane and 4.61 along c, with a root mean square of 5.89. On their own k-mesh, these sums have 0.57 states per eV and atom at the Fermi level.", "The resistivity times λ is 9.29 × 10⁻¹⁶ Ω m² in the ab plane and 17.4 along c, with a harmonic mean of 11.0."]}, "run_times": {"this_property": ["r²SCAN single point with band energies, 3 runs (4 atoms, 525 k-points): from 8 s (bands at 101 k-points) to 16 s (bands at 320 k-points) on 4 vCPUs (AMD EPYC), summing to 36 s.", "BoltzTraP2, band interpolation and Boltzmann transport, 2 runs (4 atoms, 4 bands): 17 s (101 irreducible k-points) and 18 s (231 irreducible k-points) on 4 vCPUs (Intel Xeon).", "Together these used 4.7 vCPU-minutes."]}}